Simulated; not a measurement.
{"formula": "Ho2Zn17", "space_group": "P6_3/mmc", "property": "orbital make-up of the electronic states", "method": {"name": "r²SCAN, with Löwdin's projections of the states", "program": "our DFT code", "known_error": "In our tests on 61 crystals, our DFT code and VASP agreed within 0.05 eV on a centre and 1 point on a share nine times in ten, but another choice of orbitals often changes a share by 10 to 60% of itself, and typically moves a centre by 0.1 eV, or by 0.3 for an early metal's d and 0.7 for a metal's p."}, "notes": ["Our DFT code projects the states on free atoms' orbitals, made orthogonal by Löwdin's method, and our own script averages over energy, so counts and shares are approximate.", "A shell's centre is the mean energy of the middle 80% of its filled states, over all its element's atoms, and its marks are the means around their 10% and 90% points. Its count includes its share of the bonds, so a formally empty shell has one too.", "In our tests against measurement (in arXiv:1505.05245 and arXiv:2007.11150), r²SCAN put the d states of Zn and Cd 1.6 to 3.2 eV too high.", "Energies are from the Fermi level, and states are counted down to −17 eV. A shell may have gaps between its marks, so its centre is a mean and needn't be a level. Weight in a distant band can pull a mark far out, and the centre too.", "Densities of states are of both spins, and are converged to about 5%, except beside narrow peaks and in dips. Those at the Fermi level are averaged over about 0.1 eV, so beside a steep edge they take in its tail.", "The d shell of Ho is wide enough to take in part of the neighbours' states, so its weight in the filled states and at the Fermi level can be too high.", "The remaining notes are on the crystal's structure and ground state.", "Ho is calculated as trivalent, with its 4f electrons held in the core, so their moment and levels are left out. Its PAW file is pslibrary's, regenerated with an added f projector that was set by agreement with VASP."], "caution": "Some of these results are doubtful; see the notes after them.", "values": {"filled_shells": {"Ho 5d": {"electrons_per_atom": 3.2, "centre_eV": -2.19, "lower_mark_eV": -6.9, "upper_mark_eV": -0.4}, "Zn 3d": {"electrons_per_atom": 10.0, "centre_eV": -7.8, "lower_mark_eV": -8.5, "upper_mark_eV": -7.2}}, "states_at_the_fermi_level_per_eV_per_atom": 0.23, "mean_states_per_eV_per_atom_in_ranges_from_the_fermi_level": {"−1.5 to 0 eV": 0.32, "−0.3 to 0 eV": 0.26, "0 to 0.3 eV": 0.18, "0 to 1.5 eV": 0.19}, "shares_at_the_fermi_level_percent": {"Ho 5d": 34, "Zn 3d": 2, "the rest": 64}, "states_at_the_fermi_level_per_eV_per_atom_of_its_element": {"Ho 5d": 0.75, "Zn 3d": 0.006}}, "structure": {"cell": {"a": 8.833, "c": 8.618}, "sites": [["Ho", "2b", 0, 0, 0.25], ["Ho", "2c", "1/3", "2/3", 0.25], ["Zn", "4f", "1/3", "2/3", 0.601], ["Zn", "6g", 0.5, 0, 0], ["Zn", "12j", 0.3678, 0.0386, 0.25], ["Zn", "12k", 0.1621, 0.3242, 0.0202]], "relaxed_in": "r²SCAN", "starting_structure": "a calculated one from the Materials Project"}, "ground_state": {"method": "r²SCAN", "program": "our DFT code", "energy_above_hull_meV_per_atom": 0, "magnetic_order_without_4f_moments": "none"}, "notes_on_the_results": {"notes": ["Within 1.5 eV of the Fermi level the density of states, per eV and atom and averaged over about 0.1 eV, is highest (0.40) at −1.20 eV. Within 1.5 eV of the Fermi level it is lowest (0.15) at +0.70 eV.", "The rest of the states lies in shells that aren't named, such as most elements' outer s, or in no orbital, as between the atoms. At the Fermi level it is so large that the named shells are a poor description. Most metals' empty p shells aren't projected on, so their neighbours' counts and shares take in part of that weight."]}, "run_times": {"this_property": ["Our DFT code, r²SCAN single point with density of states (38 atoms, 100 k-points, 648-point k-mesh for the density of states): 2.2 min on 16 vCPUs (Intel Xeon)."]}}